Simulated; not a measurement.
{"formula": "Cs2PbPuSe4", "space_group": "P2/m", "property": "Bader charges", "method": {"name": "r²SCAN+rVV10, with Bader's analysis of the density", "program": "our DFT code", "known_error": "In our tests on over 100 crystals, our DFT code's and VASP's mean charges of an element differed by 0.01 e in the median, and by about 0.3 e at most, in perchlorates, where our DFT code's match a calculation with all the electrons."}, "notes": ["Sites are numbered by element in the order of the structure's list, and are given only where an element's atoms differ by 0.05 e or more.", "A Bader charge is not an oxidation state: in a salt it's usually smaller, and in an alloy it also counts how the atoms share the space.", "Our own script averages the atoms' charges, and gives any maximum of the density on a bond between two like atoms of a non-metal or metalloid to those atoms.", "The values leave out spin–orbit coupling.", "The remaining notes are on the crystal's structure and ground state.", "A partly filled 5f shell has several states in r²SCAN, and a calculation can end in one that is up to 0.1 eV per atom above the lowest, with another gap and another ranking of the magnetic orders.", "r²SCAN puts the filled 5f levels of plutonium too high and the empty ones too low, so the real gap may be much wider than r²SCAN's.", "r²SCAN+rVV10 can choose the wrong magnetic order, or give one to a crystal that really has none."], "caution": "The crystal's structure or ground state is in some doubt; see the notes after the results.", "values": {"mean_charges_e": {"Cs": 0.77, "Pb": 0.96, "Pu": 1.83, "Se": -1.08}, "charges_of_unlike_sites_e": {"Se1": -1.06, "Se2": -1.11}, "mean_basin_volumes_Å3": {"Cs": 38.5, "Pb": 26.3, "Pu": 20.8, "Se": 36.9}}, "structure": {"cell": {"a": 7.582, "b": 4.357, "c": 8.59, "beta": 106.76}, "sites": [["Cs", "1a", 0, 0, 0], ["Cs", "1e", 0.5, 0.5, 0], ["Pb", "1f", 0, 0.5, 0.5], ["Pu", "1g", 0.5, 0, 0.5], ["Se", "2m", 0.2553, 0, 0.6908], ["Se", "2n", 0.2893, 0.5, 0.3145]], "relaxed_in": "r²SCAN+rVV10", "starting_structure": "a calculated one from the Alexandria database"}, "ground_state": {"method": "r²SCAN+rVV10", "program": "our DFT code", "energy_above_hull_meV_per_atom": 0, "magnetic_order": "antiferromagnetic"}, "notes_on_the_results": {"notes": ["The remaining notes are on the crystal's structure and ground state.", "The ground state's moments on plutonium are the spins alone, without the orbital moments that spin–orbit coupling brings. The real moments on plutonium, and their order, may be quite different, or they may vanish."]}, "run_times": {"this_property": ["Our DFT code, r²SCAN+rVV10 single point with Bader charges (16 atoms, 72 k-points, spin-polarised): 3.5 min on 16 vCPUs (Intel Xeon)."]}}